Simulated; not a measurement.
{"formula": "MgCrRh6", "space_group": "P4/mmm", "property": "altermagnetism and spin splitting", "method": {"name": "r²SCAN", "program": "dft", "known_error": "Its classing of a given order agreed with a second analysis for all 137 antiferromagnets in our tests, so it is as sure as the calculated order and structure."}, "notes": ["In the calculated order, spins are opposed in all of the Cr–Cr pairs at 3.81 Å and in none at 5.39 Å. The real crystal's pattern can be another.", "The remaining notes are on the crystal's structure and ground state.", "r²SCAN puts the magnetic metals Cr, Fe and Co too low in energy beside many of their compounds, so one that has been made can seem unstable, most of all where that element is among its competing phases.", "r²SCAN can give a metal moments that are too large, or that the real one lacks, and can choose the wrong order."], "structure": {"cell": {"a": 3.808, "c": 7.65}, "sites": [["Mg", "1a", 0, 0, 0], ["Cr", "1b", 0, 0, 0.5], ["Rh", "1c", 0.5, 0.5, 0], ["Rh", "1d", 0.5, 0.5, 0.5], ["Rh", "4i", 0, 0.5, 0.2587]], "relaxed_in": "r²SCAN", "starting_structure": "a calculated one from the Alexandria database"}, "values": {"is_altermagnet": false, "largest_spin_moment_within_a_sphere_μB": 2.57}, "ground_state": {"method": "r²SCAN", "program": "dft", "energy_above_hull_meV_per_atom": 27, "magnetic_order": "antiferromagnetic"}, "notes_on_the_results": {"notes": ["It isn't an altermagnet, since a translation takes one spin's atoms to the other's, which makes the two spins' bands the same at every k-point. None of the orders that were searched is one."]}}